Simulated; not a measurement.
{"formula": "Pd6AuZn3", "space_group": "P2_1/m", "property": "orbital make-up of the electronic states", "method": {"name": "r²SCAN, with Löwdin's projections of the states", "program": "our DFT code", "known_error": "In our tests on 61 crystals, our DFT code and VASP agreed within 0.05 eV on a centre and 1 point on a share nine times in ten, but another choice of orbitals often changes a share by 10 to 60% of itself, and typically moves a centre by 0.1 eV, or by 0.3 for an early metal's d and 0.7 for a metal's p."}, "notes": ["Our DFT code projects the states on free atoms' orbitals, made orthogonal by Löwdin's method, and our own script averages over energy, so counts and shares are approximate.", "A shell's centre is the mean energy of the middle 80% of its filled states, over all its element's atoms, and its marks are the means around their 10% and 90% points. Its count includes its share of the bonds, so a formally empty shell has one too.", "In our tests against measurement (in arXiv:1505.05245 and arXiv:2007.11150), r²SCAN put the d states of Zn and Cd 1.6 to 3.2 eV too high.", "Energies are from the Fermi level, and states are counted down to −12 eV, or −17 for Zn 3d. A shell may have gaps between its marks, so its centre is a mean and needn't be a level. Weight in a distant band can pull a mark far out, and the centre too.", "Densities of states are of both spins, and are converged to about 5%, except beside narrow peaks and in dips. Those at the Fermi level are averaged over about 0.1 eV, so beside a steep edge they take in its tail.", "These states are calculated without spin–orbit coupling, which would split Au 5d."], "caution": "Some of these results are doubtful; see the notes after them.", "values": {"filled_shells": {"Pd 4d": {"electrons_per_atom": 9.5, "centre_eV": -2.62, "lower_mark_eV": -4.8, "upper_mark_eV": -0.9}, "Au 5d": {"electrons_per_atom": 9.7, "centre_eV": -3.98, "lower_mark_eV": -5.4, "upper_mark_eV": -1.5}, "Zn 3d": {"electrons_per_atom": 10.0, "centre_eV": -7.13, "lower_mark_eV": -7.4, "upper_mark_eV": -6.3}}, "states_at_the_fermi_level_per_eV_per_atom": 0.28, "mean_states_per_eV_per_atom_in_ranges_from_the_fermi_level": {"−1.5 to 0 eV": 1.02, "−0.3 to 0 eV": 0.35, "0 to 0.3 eV": 0.25, "0 to 1.5 eV": 0.27}, "shares_at_the_fermi_level_percent": {"Pd 4d": 48, "Au 5d": 5, "Zn 3d": 1, "the rest": 47}, "states_at_the_fermi_level_per_eV_per_atom_of_its_element": {"Pd 4d": 0.22, "Au 5d": 0.15, "Zn 3d": 0.006}}, "structure": {"cell": {"a": 7.98, "b": 4.135, "c": 8.952, "beta": 98.52}, "sites": [["Pd", "2e", 0.0395, 0.25, 0.4002], ["Pd", "2e", 0.225, 0.25, 0.9831], ["Pd", "2e", 0.3488, 0.25, 0.2908], ["Pd", "2e", 0.4334, 0.25, 0.5928], ["Pd", "2e", 0.6776, 0.25, 0.2218], ["Pd", "2e", 0.871, 0.25, 0.809], ["Au", "2e", 0.5503, 0.25, 0.9012], ["Zn", "2e", 0.1459, 0.25, 0.6894], ["Zn", "2e", 0.7437, 0.25, 0.5235], ["Zn", "2e", 0.9529, 0.25, 0.1047]], "relaxed_in": "r²SCAN", "starting_structure": "a calculated one from the Alexandria database"}, "ground_state": {"method": "r²SCAN", "program": "our DFT code", "energy_above_hull_meV_per_atom": 14, "magnetic_order": "none"}, "notes_on_the_results": {"notes": ["Within 1.5 eV of the Fermi level the density of states, per eV and atom and averaged over about 0.1 eV, is highest (1.49) at the lower end of that range. Within 1.5 eV of the Fermi level it is lowest (0.24) at +0.20 eV.", "The rest of the states lies in shells that aren't named, such as most elements' outer s, or in no orbital, as between the atoms. At the Fermi level it is so large that the named shells are a poor description. Most metals' empty p shells aren't projected on, so their neighbours' counts and shares take in part of that weight."]}, "run_times": {"this_property": ["Our DFT code, r²SCAN single point with density of states (20 atoms, 180 k-points, 1,152-point k-mesh for the density of states): 3.1 min on 16 vCPUs (Intel Xeon)."]}}